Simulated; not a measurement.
{"formula": "LiTl(NO3)2", "space_group": "C2/c", "property": "electric field gradients and quadrupole couplings", "method": {"name": "r²SCAN", "program": "dft", "known_error": "In our tests on 74 crystals, 83 quadrupole couplings of various elements lay typically 10% from the measured ones, and within 25% four times in five, though small ones can be far off."}, "notes": ["The gradients are for atoms at rest. Vzz is the tensor's principal value of largest size. A coupling is the size of eQVzz/h, for the isotope's tabulated quadrupole moment Q (Stone, IAEA, INDC(NDS)-0833, 2021). A site's number counts its element's sites in the structure's order.", "Spin–orbit coupling is left out, which can move the gradients at and beside Tl. In our tests it moved some heavy elements' by next to nothing, and Bi's in Bi₂Se₃ by over half.", "We haven't compared a gradient at Tl with measurement, so the known error doesn't cover it.", "The remaining notes are on the crystal's structure and ground state.", "The gap in r²SCAN is typically 20 to 30% too narrow, by our tests."], "caution": "Some of these results are doubtful; see the notes after them.", "structure": {"cell": {"a": 8.692, "b": 9.993, "c": 6.346, "beta": 107.87}, "sites": [["Li", "4e", 0, 0.1206, 0.25], ["Tl", "4e", 0, 0.5994, 0.25], ["N", "8f", 0.1995, 0.1182, 0.7236], ["O", "8f", 0.0814, 0.1679, 0.5771], ["O", "8f", 0.178, 0.3128, 0.1896], ["O", "8f", 0.194, 0.0007, 0.2843]], "relaxed_in": "r²SCAN", "starting_structure": "a calculated one from the Alexandria database"}, "values": {"sites": {"Li": {"Vzz_1e21_V_per_m2": -0.055, "asymmetry": 0.91, "isotope": "7Li", "quadrupole_coupling_size_MHz": 0.053, "highest_NQR_line_MHz": 0.03}, "Tl": {"Vzz_1e21_V_per_m2": 1.79, "asymmetry": 0.77}, "N": {"Vzz_1e21_V_per_m2": -0.61, "asymmetry": 0.69, "Vzz_axis": "at 89° to its shortest bond (to O)", "isotope": "14N", "quadrupole_coupling_size_MHz": 0.299, "highest_NQR_line_MHz": 0.276}, "O1": {"Vzz_1e21_V_per_m2": 21.9, "asymmetry": 0.82, "isotope": "17O", "quadrupole_coupling_size_MHz": 13.6, "highest_NQR_line_MHz": 3.7}, "O2": {"Vzz_1e21_V_per_m2": 21.0, "asymmetry": 0.93, "isotope": "17O", "quadrupole_coupling_size_MHz": 13.0, "highest_NQR_line_MHz": 3.48}, "O3": {"Vzz_1e21_V_per_m2": 21.5, "asymmetry": 0.82, "isotope": "17O", "quadrupole_coupling_size_MHz": 13.3, "highest_NQR_line_MHz": 3.62}}}, "ground_state": {"method": "r²SCAN", "program": "dft", "energy_above_hull_meV_per_atom": 20, "magnetic_order": "none"}, "notes_on_the_results": {"notes": ["By Löwdin's projections, N's p orbital along the axis of Vzz holds 1.15 electrons, and the two across it 0.99 each on average. These counts move charge from anions to cations, so they compare only between sites with like neighbours, and to about 0.03 electron. In our tests an imbalance of under 0.2 electron followed the gradient poorly.", "Where the asymmetry is near 1, Vzz's sign and axis say little."]}, "run_times": {"this_property": ["r²SCAN single point with electric field gradients (20 atoms, 144 k-points): 6 s on 16 vCPUs (Intel Xeon).", "r²SCAN single point (20 atoms, 144 k-points): 11 s on 16 vCPUs (Intel Xeon).", "Together these used 4.5 vCPU-minutes."]}}